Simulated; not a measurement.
{"formula": "Al2Ge2O7", "space_group": "C2/c", "property": "point defect", "of": {"defect": "N on O's site", "site": ["O", "8f", 0.1008, 0.0831, 0.1026]}, "method": {"name": "r²SCAN supercell at one k-point, searched from several starting structures in PBEsol, corrected for its size, and set against HSE06's band edges", "program": "VASP 6.6.1, with our DFT code for the band edges and the permittivity, and pydefect 0.10.1 for the correction", "known_error": "Twenty-four acceptors' levels were 0.26 eV from measured ones on average, and mostly too deep; formation energies were 0.5 eV off for Schottky and Frenkel pairs, nearly all in halides, and a like calculation of neutral oxygen vacancies was 0.8 eV off."}, "notes": ["The remaining notes are on the crystal's structure and ground state.", "The gap in r²SCAN is typically 20 to 30% too narrow, by our tests."], "structure": {"cell": {"a": 7.159, "b": 7.742, "c": 9.716, "beta": 110.5}, "sites": [["Al", "8f", 0.1706, 0.0769, 0.4788], ["Ge", "8f", 0.2406, 0.2518, 0.7945], ["O", "4e", 0, 0.6657, 0.25], ["O", "8f", 0.1008, 0.0831, 0.1026], ["O", "8f", 0.2111, 0.2723, 0.3714], ["O", "8f", 0.2135, 0.4314, 0.1016]], "relaxed_in": "r²SCAN", "starting_structure": "a measured one from the Crystallography Open Database"}, "values": {"host_band_gap_eV": 5.62, "stable_charges": [3, 2, 1, 0, -1], "transition_levels": [{"charges": "+3/+2", "above_valence_band_eV": 0.89, "below_conduction_band_eV": 4.73}, {"charges": "+2/+1", "above_valence_band_eV": 1.17, "below_conduction_band_eV": 4.46}, {"charges": "+1/0", "above_valence_band_eV": 1.52, "below_conduction_band_eV": 4.11}, {"charges": "0/-1", "above_valence_band_eV": 2.81, "below_conduction_band_eV": 2.82}], "formation_energy_with_fermi_level_at_valence_band_top_eV": {"+3": -0.37, "+2": 0.52, "+1": 1.69, "0": 3.2, "-1": 6.01}, "formation_energy_with_fermi_level_in_mid_gap_eV": 3.2, "growth_for_these_energies": {"favours_the_defect": "most", "chemical_potentials_from_elements_at_0_K_eV": {"N": -1.03, "O": -2.73}, "in_equilibrium_with": ["the phases into which the crystal would decompose, in its place", "elemental Ge", "N₂ gas at 1000 K and 1 bar", "solid Al₂GeO₅ (structure by analogy)"]}, "unpaired_electrons": {"+3": 0, "+2": 1, "+1": 0, "0": 1, "-1": 0}, "capture_of_a_carrier": {"charge_before": 0, "captures": "electron", "zero_phonon_line_eV": 2.82, "relaxation_energy_eV": 1.44, "mean_phonon_energy_meV": 67, "huang_rhys_factor": 21.6, "classical_barrier_to_nonradiative_capture_eV": 0.33, "emission_peak_if_radiative_eV": 1.38, "emission_width_at_300_K_eV": 0.79}}, "ground_state": {"method": "r²SCAN", "program": "our DFT code", "energy_above_hull_meV_per_atom": 28, "magnetic_order": "none"}, "notes_on_the_results": {"notes": ["Charges from +3 to −1 were calculated, in a supercell of 88 atoms whose images lie 9.8 Å apart. There, at one mean-value k-point, away from Γ, VASP relaxed 17 defect structures with PBEsol, and then, with r²SCAN, the best at each charge that the defect held. A relaxation stops, often at its first step in the second functional, once it is predicted to gain under 4 meV more in the first or 8 meV in the second, and that gain is counted. One that runs out of steps may have up to 50 meV left. The size correction (after Kumagai and Oba) uses a static permittivity of 6.1 to 9.1 by axis. Of three sites it is on the one that is lowest at a charge of −1, by 0.00 and 0.05 eV in PBEsol. Its other charges were started only there, and on another site its levels may differ. Of the four sites that O has, only three were calculated.", "Aligned by the mean electrostatic potential, HSE06's valence-band top lies 0.86 eV below r²SCAN's, and its conduction-band bottom 0.30 eV above r²SCAN's, whose gap is 4.46 eV with the supercell's settings. Unless it is said below, a deep level stays put while those edges move, so its depth changes by that edge's shift.", "At a charge of −1, it has 1 Ge at 1.77 Å and 2 Al at 1.83 to 1.87 Å, where O had 1 Ge at 1.77 Å and 2 Al at 1.82 to 1.91 Å. At a charge of 0, with one unpaired electron and 74% of the atoms' spin on one N, it has 1 Ge at 1.82 Å and 2 Al at 1.89 to 1.93 Å, where O had 1 Ge at 1.77 Å and 2 Al at 1.82 to 1.91 Å. At a charge of +1, it has 1 O at 1.52 Å, 1 Ge at 1.86 Å and 2 Al at 1.99 to 2.05 Å, where O had 1 Ge at 1.77 Å and 2 Al at 1.82 to 1.91 Å, and lies 0.5 Å off the site, and one O atom has moved 1.1 Å towards the defect's site. At a charge of +2, with one unpaired electron and 68% of the atoms' spin on one N, it has 1 O at 1.36 Å, 1 Ge at 1.89 Å and 1 Al at 2.02 Å, where O had 1 Ge at 1.77 Å and 2 Al at 1.82 to 1.91 Å (of which 1 Al is now 3.64 Å away), and lies 0.7 Å off the site, and one Al atom has moved 1.5 Å away from the defect's site. At a charge of +3, it has 1 O at 1.24 Å and 1 Ge at 1.95 Å, where O had 1 Ge at 1.77 Å and 2 Al at 1.82 to 1.91 Å (of which 2 Al are now 2.14 to 3.71 Å away), and lies 0.7 Å off the site, and one Al atom has moved 1.5 Å away from the defect's site.", "These energies put the crystal 28 meV per atom above its competing phases of other formulas, which is within the functional's error, so it is taken as level with them, which narrows the chemical potentials' range or fixes them.", "At a charge of 0 the defect can capture an electron from the conduction-band bottom, which frees 2.82 eV. The atoms then move, by 3.2 amu^½ Å in mass-weighted distance, and give 1.44 eV to phonons, so the emission peaks at 1.38 eV. Of that relaxation, 0.41 eV is the correction for the cell's size, mostly for the ions' polarisation beyond it. The motion and its forces are only those within the cell. By the forces that set off that motion, the phonons' mean energy is 67 meV, and so the Huang–Rhys factor is 22. That makes the band 0.73 eV wide at half its height in the cold, and 0.79 eV at 300 K. The two states' parabolas cross 0.33 eV up, which is the classical barrier to capture without light. Any error in HSE06's gap passes into these energies. Stiff modes rule the phonons' mean energy, so the Huang–Rhys factor is a lower bound. In our tests in GaN, this method's emission peaks were 0.15 to 0.9 eV too low.", "N₂ and O₂ are taken as no richer than at 1000 K and 1 bar, and all else is at 0 K. With the Fermi level less than 0.12 eV above the valence-band top its energy is below zero, so it would form until it had pushed the Fermi level back.", "The size correction reaches 1.8 eV, so the energy at a charge of +3 is less sure. By this method, the last hole at a charge of +3 is bound hardly more deeply, if at all, than one that traps itself in the perfect crystal, which gains 1.00 eV with its self-interaction avoided. So it may belong or pass to the host, and that charge may not be stable. Only the nearest neighbours are listed, so longer bonds may be left out. HSE06 often makes so wide a gap too narrow, by a few tenths of an eV or, in the widest, by over 2 eV, so levels may lie further from one edge or both than is given, and one just inside the true gap may be missed. The edges' error also passes into the formation energies of charged states, and of those with a shallow or localised carrier."]}, "run_times": {"this_property": ["Our DFT code, r²SCAN single point (22 atoms, 45 k-points): 7 s on 4 vCPUs (AMD EPYC 9R45).", "Our DFT code, HSE06 single point with band energies (22 atoms, 30 k-points, bands at 1 k-point): 48 s on 16 vCPUs (AMD EPYC).", "Our DFT code, r²SCAN single point with band energies (22 atoms, 75 k-points, bands at 4 k-points): 14 s on 4 vCPUs (AMD EPYC).", "Our DFT code, r²SCAN DFPT Γ-point phonons, permittivity and Born charges with their ground state (22 atoms, 45 k-points, further k-points of its own for the field's response): 35 s on 16 vCPUs (AMD EPYC).", "pydefect, finite-size charge corrections, 20 runs: 2 to 3 s each on 4 vCPUs, summing to 49 s.", "Its runs, timed or not, include those on the perfect crystal, and any on an element, but not those behind its hull of competing phases."]}}